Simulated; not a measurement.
{"formula": "Mg2B2O5", "space_group": "P-1", "property": "point defect", "of": {"defect": "interstitial H"}, "method": {"name": "DD-RSH-CAM supercell at one k-point, with the atoms held where r²SCAN left them after a search in PBEsol, and corrected for its size", "program": "VASP 6.6.1, with our DFT code for the band gap and the permittivities, and pydefect 0.10.1 for the correction", "known_error": "Hydrogen's levels were 0.13 eV from measured ones on average in eight semiconductors, though in wide gaps it came out deep where a shallow state is also seen."}, "notes": ["Charges from +1 to −1 were calculated, in a supercell of 108 atoms whose images lie 10.3 Å apart. There, at one mean-value k-point, away from Γ, VASP relaxed ten defect structures with PBEsol, and then, with r²SCAN, the best at each charge that the defect held. A relaxation stops, often at its first step in the second functional, once it is predicted to gain under 4 meV more in the first or 8 meV in the second, and that gain is counted. One that runs out of steps may have up to 50 meV left. The size correction (after Kumagai and Oba) uses a static permittivity of 6.2 to 7.3 by axis.", "Only its likeliest places were calculated, so a lower one may have been missed. Only the nearest neighbours are listed, so longer bonds may be left out.", "In our tests on nine oxides of Zn, Cd or main-group metals, DD-RSH-CAM's gap was always wider than the measured one, by 0.7 eV on average. So this gap may be too wide, and levels may lie nearer one edge or both than is given.", "The remaining notes are on the crystal's structure and ground state.", "The gap in r²SCAN is typically 20 to 30% too narrow, by our tests."], "values": {"host_band_gap_eV": 9.71, "stable_charges": [1, -1], "transition_levels": [{"charges": "+1/-1", "above_valence_band_eV": 6.19, "below_conduction_band_eV": 3.52}]}, "structure": {"cell": {"a": 3.111, "b": 6.162, "c": 9.202, "alpha": 104.43, "beta": 90.26, "gamma": 92.08}, "sites": [["Mg", "2i", 0.2313, 0.2098, 0.3543], ["Mg", "2i", 0.2657, 0.6271, 0.8973], ["B", "2i", 0.1644, 0.1205, 0.8308], ["B", "2i", 0.1995, 0.6817, 0.3569], ["O", "2i", 0.0632, 0.8618, 0.3001], ["O", "2i", 0.2357, 0.3042, 0.9466], ["O", "2i", 0.2416, 0.4775, 0.2583], ["O", "2i", 0.2708, 0.7249, 0.5053], ["O", "2i", 0.2771, 0.9069, 0.8197]], "relaxed_in": "r²SCAN", "starting_structure": "a measured one from the Crystallography Open Database"}, "ground_state": {"method": "r²SCAN", "program": "our DFT code", "energy_above_hull_meV_per_atom": 0, "magnetic_order": "none"}, "notes_on_the_results": {"notes": ["VASP then ran DD-RSH-CAM on three of the defect's structures and on the perfect cell, with the atoms held. Those are the states that were stable in r²SCAN or might become so, and the hybrid hasn't tested any other charge. The valence-band top is the perfect cell's highest level, moved by r²SCAN's step from its k-point to the true top, and the gap of 9.7 eV is DD-RSH-CAM's by our DFT code. DD-RSH-CAM's share of exact exchange falls from 100% at short range to 37% at long range, which is the inverse of the crystal's electronic permittivity, and is half way between at 0.3 Å.", "As the Fermi level rises through the gap, the defect's charge goes from +1 to −1. (+1/−1) lies 6.19 eV above the valence-band top and 3.52 eV below the conduction-band bottom. It takes more than one electron at once (negative U), and there the charge 0 lies 1.53 eV higher.", "Counting from the valence-band top, the study from r²SCAN's energies, in HSE06's gap of 7.2 eV, has (+1/−1) at 4.27 eV. That puts (+1/−1) 2.90 eV below HSE06's conduction-band bottom.", "At a charge of +1, it has 1 O at 1.06 Å. At a charge of −1, it has 2 B at 1.35 to 1.38 Å."]}, "run_times": {"this_property": ["Our DFT code, r²SCAN DFPT permittivity and Born charges with their ground state (18 atoms, 60 k-points, further k-points of its own for the field's response): 15 s on 16 vCPUs (AMD EPYC).", "Our DFT code, RPA@r²SCAN dielectric matrix at one q-point with its ground state (18 atoms, 4 k-points, 712 empty bands, 150 eV screening cutoff): 13 s on 16 vCPUs (AMD EPYC).", "Our DFT code, DD-RSH-CAM single point (18 atoms, 30 k-points): 37 s on 16 vCPUs (AMD EPYC).", "Our DFT code, DD-RSH-CAM's screened stand-in single point with band energies (18 atoms, 30 k-points, bands at 1 k-point): 58 s on 16 vCPUs (AMD EPYC).", "Our DFT code, r²SCAN single point (18 atoms, 60 k-points): 12 s on 4 vCPUs (AMD EPYC).", "Our DFT code, HSE06 single point with band energies (18 atoms, 30 k-points, bands at 1 k-point): 47 s on 16 vCPUs (AMD EPYC).", "Our DFT code, r²SCAN single point with band energies (18 atoms, 120 k-points, bands at 4 k-points): 9 s on 16 vCPUs (AMD EPYC).", "Our DFT code, r²SCAN DFPT Γ-point phonons, permittivity and Born charges with their ground state (18 atoms, 60 k-points, further k-points of its own for the field's response): 32 s on 16 vCPUs (AMD EPYC).", "pydefect, finite-size charge corrections, 12 runs: 2 to 5 s each on 4 vCPUs (AMD EPYC), summing to 37 s.", "Its runs, timed or not, include those on the perfect crystal, and the semilocal search for the defect's structures."]}}